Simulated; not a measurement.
{"formula": "LaPoF", "space_group": "P6_3/mmc", "property": "spin–orbit splittings at the band edges", "method": {"name": "r²SCAN with spin–orbit coupling", "program": "dft", "known_error": "In our tests on 11 semiconductors with no atom heavier than tellurium, r²SCAN's split-off energies were typically 5% under the measured ones (in Carrier and Wei, arXiv:cond-mat/0403409), while its gaps are usually too narrow, and its spin splittings have had only one test against measurement (Sakano et al., arXiv:1205.3005)."}, "notes": ["The bands, and so the gap, were made self-consistent with spin–orbit coupling, with no atom moved.", "The crystal has an inversion, which with time reversal keeps every level twofold, so no band's spins are split.", "The remaining notes are on the crystal's structure and ground state.", "Nearly all the compounds of Po from which the hull is built are copies of like elements' compounds, so a missing competing phase is likelier than usual.", "The ground state's two gaps alone don't show whether spin–orbit coupling has inverted the bands.", "Without spin–orbit coupling, the gap in r²SCAN of a compound of Pb, Bi or Po can be far wider than the real one, as it is in PbTe and Bi₂Te₃.", "With spin–orbit coupling a gap in r²SCAN is usually too narrow, unless the bands are inverted, so it needn't be nearer the real one than the gap without."], "caution": "Some of these results are doubtful; see the notes after them.", "values": {"r²SCAN_gap_without_the_coupling_eV": 0.98, "r²SCAN_gap_with_the_coupling_eV": 0.3, "valence_top_at": "Γ", "conduction_bottom_at": "Γ", "valence_spin_splitting_meV": 0, "valence_spin_splitting_coefficient_α_eV_Å": 0, "conduction_spin_splitting_meV": 0, "conduction_spin_splitting_coefficient_α_eV_Å": 0}, "structure": {"cell": {"a": 4.346, "c": 9.351}, "sites": [["La", "2c", "1/3", "2/3", 0.25], ["Po", "2a", 0, 0, 0], ["F", "2d", "1/3", "2/3", 0.75]], "relaxed_in": "r²SCAN", "starting_structure": "a calculated one, made by putting other elements into a structure from the Materials Project or the Crystallography Open Database, with its cell estimated from like compounds, by learned potentials and a fit to DFT's volumes"}, "ground_state": {"method": "r²SCAN", "program": "dft", "energy_above_hull_meV_per_atom": 12, "magnetic_order": "none"}, "notes_on_the_results": {"notes": ["In so narrow a gap the coupling may have inverted the bands, which this calculation doesn't check.", "Without the coupling, neither edge is a threefold level that lies clear of the other bands, so no split-off energy is given."]}, "run_times": {"this_property": ["r²SCAN+SOC single point with band energies (6 atoms, 108 k-points, with a search for the band edges over many further k-points): 38 s on 16 vCPUs (Intel Xeon)."]}}